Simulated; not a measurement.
{"material": "amorphous Be₀.₉Ti₀.₁O₀.₉₄N₀.₁ on GaN", "family": "amorphous insulators on GaN and silicon carbide", "design": {"channel": "GaN", "host": "Be", "guest": "Ti", "share": 0.1, "nitrogen": 0.1}, "what": "one cell of amorphous Be₀.₉Ti₀.₁O₀.₉₄N₀.₁", "formula": "Be64Ti7N8O66", "method": "Quenched from the melt with the learned potential PET-MAD, which also gave the vibrations, and relaxed with its cell in r²SCAN (our DFT code). The gap with vibrations is from one snapshot, so its difference from the gap at rest is noisy. A gap is at Γ. It passes over one filled level for every 20 anions, and up to as many empty ones that are spread over fewer than ten atoms. The optical permittivity is from r²SCAN in VASP.", "check_against_measurements": {"summary": "Barriers for holes were compared with 18 photoemission values from three groups, mostly of simple oxides on GaN. A change of insulator within one group's values was 0.63 eV off, against 1.03 eV for predicting no change, but among the metal oxides alone it was hardly better than predicting no change. Barriers for electrons failed the same check (1.6 eV off, no better than no change), and oxynitrides, the interface's own dipole and the other properties are unchecked.", "properties": {"barrier for holes": {"bar": "missed, with an error in a change of 0.63 eV, where 0.5 was allowed and predicting no change gives 1.03", "least_change_taken_as_resolved": "0.65 eV"}}, "failed": {"barrier for electrons": "an error in a change of 1.63 eV, against a bar of 0.50 and 1.60 for predicting no change"}}, "known_limit": "Against 12 measured cases on GaN and SiC, ten of this method's conduction edges were within about 0.8 eV, as often high as low. MgO's was about 3 eV too low, and that of an oxide of Al and Ti 1.5 eV too high. So a change in the barrier for electrons between insulators was no better than predicting none.", "caveats": ["By our own rule, a cell is partly crystallised if its cations' strongest Bragg peak is over half a perfect crystal's. Glassy ones have 0.15 to 0.4 of it, and some lie between.", "The hybrid's gaps of these glasses can miss those of real films by about 2 eV either way. Silica's is 9.9 eV against a measured 8.9 (Afanas'ev and Stesmans, 2000), and MgO's barriers on GaN are 2.3 eV for holes and 0.1 for electrons, against a measured 1.2 and 2.8 (Supardan and colleagues, 2019)."], "quench_ps": 15.3, "partly_crystallised": false, "density_g_cm3": 2.375, "optical_permittivity_zz": 2.98, "gap_ev": {"r2scan": 3.476, "hse06": 4.662, "dielectric_dependent_pbe0": 6.265, "dielectric_dependent_pbe0_with_vibrations": 6.278}, "cations": {"Be": {"anions_around": 3.5, "median_bond_angstrom": 1.604}, "Ti": {"anions_around": 5.0, "median_bond_angstrom": 1.909}}, "largest_force_left_ev_angstrom": 0.026, "structure_from_learned_potential": {"lattice_angstrom": [[11.349, 0.0, 0.0], [0.0, 11.349, 0.0], [0.0, 0.0, 11.349]], "sites_fractional": [["O", 0.7254, 0.2015, 0.6307], ["N", 0.2603, 0.7734, 0.5455], ["O", 0.3416, 0.0016, 0.5469], ["Be", 0.699, 0.0815, 0.5678], ["O", 0.3227, 0.9876, 0.9908], ["O", 0.8885, 0.8443, 0.7948], ["N", 0.053, 0.4326, 0.7512], ["O", 0.9821, 0.1021, 0.3519], ["O", 0.1266, 0.0793, 0.542], ["O", 0.5972, 0.7742, 0.0239], ["Be", 0.9285, 0.4817, 0.6859], ["O", 0.3041, 0.4152, 0.3963], ["O", 0.8118, 0.993, 0.6343], ["Be", 0.1655, 0.4309, 0.6581], ["Be", 0.3663, 0.6395, 0.8313], ["O", 0.6461, 0.2867, 0.3237], ["O", 0.9279, 0.5303, 0.5444], ["Be", 0.2275, 0.1931, 0.8503], ["N", 0.6193, 0.8863, 0.8012], ["Be", 0.5493, 0.5029, 0.8937], ["Be", 0.6257, 0.0192, 0.8706], ["O", 0.6498, 0.5009, 0.8051], ["Ti", 0.9468, 0.0566, 0.1727], ["Ti", 0.0584, 0.8613, 0.8039], ["O", 0.9582, 0.2093, 0.6446], ["Be", 0.1699, 0.8048, 0.4334], ["Be", 0.0264, 0.1703, 0.9497], ["Be", 0.5727, 0.9004, 0.6361], ["O", 0.5335, 0.0994, 0.9395], ["Be", 0.8527, 0.1366, 0.9162], ["Be", 0.8735, 0.8917, 0.572], ["O", 0.2355, 0.9291, 0.7425], ["Be", 0.1608, 0.0425, 0.6873], ["Be", 0.96, 0.3114, 0.7635], ["O", 0.3927, 0.1639, 0.1297], ["O", 0.5741, 0.5414, 0.0253], ["O", 0.6281, 0.8251, 0.5244], ["Be", 0.9134, 0.45, 0.4301], ["O", 0.8406, 0.3296, 0.4622], ["Be", 0.8437, 0.6701, 0.0009], ["Be", 0.7103, 0.1783, 0.7635], ["Be", 0.0584, 0.636, 0.0403], ["Be", 0.4159, 0.0933, 0.0108], ["Be", 0.3132, 0.8907, 0.6237], ["O", 0.3185, 0.97, 0.2286], ["Be", 0.6595, 0.6467, 0.0272], ["Be", 0.5266, 0.7756, 0.456], ["O", 0.1183, 0.7079, 0.7418], ["O", 0.6337, 0.8701, 0.2499], ["O", 0.1382, 0.891, 0.9374], ["O", 0.8234, 0.492, 0.3285], ["O", 0.8975, 0.6076, 0.7393], ["O", 0.4549, 0.6613, 0.4857], ["O", 0.4574, 0.4041, 0.2104], ["O", 0.834, 0.3805, 0.7109], ["Be", 0.6187, 0.153, 0.348], ["O", 0.2433, 0.5216, 0.1996], ["Be", 0.7154, 0.7321, 0.552], ["Be", 0.1705, 0.442, 0.4605], ["O", 0.7248, 0.0954, 0.4208], ["O", 0.2969, 0.3932, 0.6695], ["Be", 0.3944, 0.2945, 0.0976], ["Be", 0.1858, 0.9801, 0.2533], ["Be", 0.0457, 0.0105, 0.4417], ["Ti", 0.0583, 0.5808, 0.8317], ["Be", 0.3262, 0.263, 0.7072], ["Be", 0.0472, 0.5852, 0.497], ["Be", 0.6241, 0.5353, 0.6775], ["Be", 0.3737, 0.3714, 0.9172], ["Be", 0.2412, 0.0384, 0.4634], ["O", 0.8566, 0.9359, 0.1935], ["O", 0.5029, 0.3301, 0.0033], ["O", 0.6606, 0.2776, 0.8418], ["Be", 0.4834, 0.8302, 0.7938], ["O", 0.7051, 0.6077, 0.5983], ["Ti", 0.8463, 0.1869, 0.3628], ["Be", 0.8674, 0.7089, 0.8283], ["O", 0.3492, 0.2558, 0.845], ["O", 0.7476, 0.6949, 0.9076], ["N", 0.4187, 0.8027, 0.1376], ["Be", 0.3438, 0.7394, 0.4316], ["Be", 0.2813, 0.886, 0.8788], ["O", 0.4029, 0.2143, 0.5901], ["Be", 0.4461, 0.0807, 0.5763], ["Be", 0.932, 0.7836, 0.4345], ["N", 0.7574, 0.0689, 0.8421], ["O", 0.1108, 0.0125, 0.1476], ["O", 0.8503, 0.756, 0.5563], ["O", 0.2991, 0.3766, 0.0353], ["O", 0.194, 0.1805, 0.7164], ["O", 0.8338, 0.7552, 0.3284], ["O", 0.8429, 0.1898, 0.2093], ["Be", 0.1718, 0.0167, 0.0133], ["Be", 0.2304, 0.4851, 0.0645], ["O", 0.9593, 0.9119, 0.4747], ["Be", 0.3574, 0.828, 0.2625], ["O", 0.1548, 0.1404, 0.949], ["O", 0.7738, 0.635, 0.1134], ["Be", 0.5376, 0.9393, 0.3236], ["Be", 0.5241, 0.5378, 0.4988], ["O", 0.1616, 0.5446, 0.5649], ["N", 0.3881, 0.7704, 0.8839], ["Be", 0.8457, 0.6261, 0.6108], ["Be", 0.4502, 0.7654, 0.0089], ["Be", 0.6603, 0.7986, 0.9022], ["Ti", 0.8635, 0.6224, 0.2436], ["Be", 0.8322, 0.2812, 0.6049], ["O", 0.0643, 0.4869, 0.3789], ["O", 0.2553, 0.7372, 0.3197], ["Be", 0.7772, 0.9434, 0.7714], ["Be", 0.7202, 0.3872, 0.7928], ["O", 0.5702, 0.0339, 0.6002], ["Ti", 0.1336, 0.614, 0.2856], ["Be", 0.522, 0.4367, 0.0869], ["Be", 0.0956, 0.2037, 0.6028], ["Be", 0.352, 0.9196, 0.1054], ["Ti", 0.3002, 0.2713, 0.4791], ["O", 0.3338, 0.623, 0.6985], ["O", 0.9365, 0.0876, 0.0146], ["O", 0.4153, 0.5015, 0.8537], ["Be", 0.9203, 0.0771, 0.6818], ["O", 0.4453, 0.8442, 0.3742], ["Be", 0.3862, 0.099, 0.2577], ["O", 0.2957, 0.1543, 0.3725], ["Be", 0.5669, 0.2332, 0.9273], ["O", 0.4469, 0.832, 0.6616], ["Be", 0.3919, 0.4893, 0.6976], ["N", 0.02, 0.6367, 0.1802], ["O", 0.0546, 0.7079, 0.4245], ["O", 0.0287, 0.0072, 0.7338], ["O", 0.1608, 0.9428, 0.3828], ["Be", 0.5584, 0.8199, 0.1492], ["N", 0.9669, 0.6708, 0.9411], ["O", 0.5942, 0.4755, 0.4001], ["Be", 0.5521, 0.3834, 0.3113], ["O", 0.9387, 0.2414, 0.8772], ["Be", 0.2098, 0.6665, 0.6336], ["Be", 0.7689, 0.8623, 0.2613], ["O", 0.1569, 0.5614, 0.9791], ["O", 0.5148, 0.073, 0.3161], ["Be", 0.3366, 0.4493, 0.267], ["Be", 0.7181, 0.4019, 0.3875], ["O", 0.5097, 0.4905, 0.6242], ["O", 0.1462, 0.316, 0.5263], ["Be", 0.3861, 0.716, 0.6081]]}, "structure_after_r2scan": {"lattice_angstrom": [[11.254, -0.105, 0.056], [-0.105, 11.307, -0.018], [0.056, -0.018, 11.429]], "sites_fractional": [["O", 0.7246, 0.2015, 0.6319], ["N", 0.2596, 0.7735, 0.546], ["O", 0.3418, 0.0015, 0.547], ["Be", 0.6993, 0.0817, 0.5686], ["O", 0.3224, 0.9844, 0.993], ["O", 0.8872, 0.8428, 0.7979], ["N", 0.0537, 0.4343, 0.7505], ["O", 0.9901, 0.1046, 0.3487], ["O", 0.1272, 0.0792, 0.541], ["O", 0.5974, 0.7782, 0.0234], ["Be", 0.9291, 0.4829, 0.6854], ["O", 0.3022, 0.4144, 0.3947], ["O", 0.8108, 0.9917, 0.6332], ["Be", 0.1649, 0.4328, 0.6554], ["Be", 0.3634, 0.6393, 0.8305], ["O", 0.6429, 0.2894, 0.3242], ["O", 0.9266, 0.5315, 0.5457], ["Be", 0.2287, 0.1914, 0.8475], ["N", 0.6224, 0.8843, 0.7997], ["Be", 0.5466, 0.5039, 0.8931], ["Be", 0.6285, 0.0187, 0.8706], ["O", 0.6474, 0.4997, 0.8041], ["Ti", 0.9493, 0.0581, 0.1739], ["Ti", 0.0574, 0.8614, 0.8045], ["O", 0.957, 0.2082, 0.6471], ["Be", 0.1699, 0.8038, 0.4342], ["Be", 0.0285, 0.171, 0.9504], ["Be", 0.5729, 0.9011, 0.6352], ["O", 0.536, 0.0981, 0.9406], ["Be", 0.8546, 0.1368, 0.9168], ["Be", 0.8725, 0.8949, 0.5667], ["O", 0.2365, 0.9308, 0.7439], ["Be", 0.1605, 0.0421, 0.6872], ["Be", 0.9606, 0.3114, 0.7639], ["O", 0.3927, 0.1628, 0.129], ["O", 0.5699, 0.5449, 0.0232], ["O", 0.6309, 0.8267, 0.5242], ["Be", 0.9128, 0.4506, 0.4315], ["O", 0.8436, 0.3283, 0.4645], ["Be", 0.8424, 0.6697, 0.0034], ["Be", 0.7122, 0.1791, 0.7638], ["Be", 0.0583, 0.6352, 0.0409], ["Be", 0.418, 0.0895, 0.0128], ["Be", 0.313, 0.891, 0.6249], ["O", 0.3204, 0.9678, 0.229], ["Be", 0.6578, 0.6499, 0.0276], ["Be", 0.529, 0.7761, 0.4554], ["O", 0.1187, 0.7091, 0.7428], ["O", 0.6347, 0.87, 0.2482], ["O", 0.1355, 0.8898, 0.9384], ["O", 0.8226, 0.4902, 0.3299], ["O", 0.8982, 0.6077, 0.741], ["O", 0.4544, 0.6621, 0.4864], ["O", 0.4568, 0.4066, 0.2102], ["O", 0.8346, 0.3804, 0.7116], ["Be", 0.6214, 0.1547, 0.347], ["O", 0.242, 0.5192, 0.1983], ["Be", 0.7167, 0.7337, 0.5541], ["Be", 0.1692, 0.4404, 0.4584], ["O", 0.7258, 0.0975, 0.4214], ["O", 0.2954, 0.3932, 0.666], ["Be", 0.3919, 0.2926, 0.0936], ["Be", 0.1871, 0.9804, 0.2538], ["Be", 0.0475, 0.0114, 0.439], ["Ti", 0.0591, 0.5814, 0.8329], ["Be", 0.3258, 0.2646, 0.7046], ["Be", 0.047, 0.5856, 0.496], ["Be", 0.6225, 0.5348, 0.6779], ["Be", 0.3712, 0.3716, 0.9148], ["Be", 0.2425, 0.0365, 0.464], ["O", 0.8604, 0.9338, 0.1946], ["O", 0.5034, 0.3305, 0.0032], ["O", 0.6648, 0.2772, 0.8447], ["Be", 0.4838, 0.829, 0.7934], ["O", 0.7048, 0.6101, 0.6015], ["Ti", 0.8532, 0.1865, 0.3654], ["Be", 0.8671, 0.7072, 0.8313], ["O", 0.3508, 0.2566, 0.8409], ["O", 0.7469, 0.6932, 0.9104], ["N", 0.4169, 0.7993, 0.1375], ["Be", 0.3443, 0.7404, 0.4328], ["Be", 0.2811, 0.8848, 0.8792], ["O", 0.4035, 0.2162, 0.5875], ["Be", 0.4467, 0.0826, 0.5763], ["Be", 0.9314, 0.7831, 0.4334], ["N", 0.7624, 0.0688, 0.838], ["O", 0.1136, 0.0136, 0.1482], ["O", 0.8532, 0.7574, 0.5579], ["O", 0.2971, 0.3751, 0.0336], ["O", 0.1936, 0.1809, 0.715], ["O", 0.8315, 0.7535, 0.3299], ["O", 0.8445, 0.1902, 0.2134], ["Be", 0.1722, 0.0154, 0.0137], ["Be", 0.229, 0.4841, 0.0637], ["O", 0.9545, 0.9151, 0.466], ["Be", 0.3591, 0.826, 0.2634], ["O", 0.1567, 0.1383, 0.9477], ["O", 0.7705, 0.6378, 0.1158], ["Be", 0.5401, 0.9401, 0.3227], ["Be", 0.5219, 0.5389, 0.499], ["O", 0.1613, 0.5446, 0.5625], ["N", 0.3869, 0.77, 0.8843], ["Be", 0.8463, 0.6277, 0.6136], ["Be", 0.4492, 0.7651, 0.0084], ["Be", 0.661, 0.7979, 0.9017], ["Ti", 0.8616, 0.6219, 0.2438], ["Be", 0.833, 0.2814, 0.606], ["O", 0.0624, 0.4865, 0.3792], ["O", 0.2569, 0.7353, 0.3217], ["Be", 0.776, 0.9396, 0.7698], ["Be", 0.7203, 0.3884, 0.7924], ["O", 0.5693, 0.0343, 0.6013], ["Ti", 0.1342, 0.6126, 0.2849], ["Be", 0.5208, 0.4383, 0.0867], ["Be", 0.0938, 0.2027, 0.603], ["Be", 0.3495, 0.9155, 0.1063], ["Ti", 0.2983, 0.2699, 0.4787], ["O", 0.3315, 0.6228, 0.6987], ["O", 0.9359, 0.0904, 0.0173], ["O", 0.4125, 0.5011, 0.8523], ["Be", 0.9159, 0.0766, 0.6893], ["O", 0.4475, 0.8442, 0.3746], ["Be", 0.3889, 0.0978, 0.2559], ["O", 0.2976, 0.1532, 0.372], ["Be", 0.5687, 0.2335, 0.929], ["O", 0.447, 0.8323, 0.6628], ["Be", 0.39, 0.4903, 0.6968], ["N", 0.0195, 0.6367, 0.1806], ["O", 0.0532, 0.708, 0.4239], ["O", 0.0277, 0.0067, 0.7337], ["O", 0.1623, 0.9418, 0.3826], ["Be", 0.5577, 0.8202, 0.1484], ["N", 0.9665, 0.6692, 0.943], ["O", 0.5923, 0.4775, 0.4006], ["Be", 0.5494, 0.3859, 0.3107], ["O", 0.9427, 0.2423, 0.8783], ["Be", 0.2079, 0.6662, 0.633], ["Be", 0.7701, 0.8599, 0.2619], ["O", 0.1569, 0.5615, 0.9792], ["O", 0.5172, 0.0732, 0.3136], ["Be", 0.3354, 0.4497, 0.2662], ["Be", 0.715, 0.4025, 0.3861], ["O", 0.5079, 0.491, 0.6234], ["O", 0.1425, 0.3153, 0.5243], ["Be", 0.3857, 0.7159, 0.6086]]}, "run_times": ["r²SCAN and HSE06 on the channel's crystal in our DFT code (4 atoms): 11 s on 16 vCPUs (Intel Xeon).", "melt, quench and vibrations of the glass with PET-MAD, 6 runs (145 atoms): 2,854 to 3,184 s each on 4 vCPUs (AMD EPYC).", "r²SCAN relaxation of the glass in our DFT code, 6 runs (145 atoms): 162 to 1,066 s each on 16 vCPUs (Intel Xeon).", "levels of the glass in our DFT code, once with HSE06 and twice with dielectric-dependent PBE0, 6 runs (145 atoms): 240 to 420 s each on 16 vCPUs (Intel Xeon).", "melt and quench of the insulator on the channel with PET-MAD, 10 runs (320 atoms): 1,504 to 1,924 s each on 16 vCPUs (AMD EPYC).", "r²SCAN relaxation of the stack in our DFT code, 10 runs (410 atoms): 298 to 1,055 s each on 16 vCPUs (Intel Xeon)."]}